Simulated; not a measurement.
{"material": "R-3m Pt₃Te₄(0001) on R-3m PdCoO₂(01-12)", "family": "joints between two conductors", "design": {"substrate": "PdCoO2", "film": "Pt3Te4", "fit": 1}, "method": "One abrupt interface between two stoichiometric slabs in vacuum, at 0 K, with the film strained to the substrate. Indices are on the axes of each space group's standard setting. Each crystal was relaxed beforehand in r²SCAN+rVV10 in VASP. The learned potential PET-MAD ranked its faces and endings, and with D3 chose the arrangement, and but for magnetic metals and some other magnets set the film's thinning and inner displacements and each slab's far face, which DFT holds as they are. r²SCAN+rVV10 in our DFT code (PAW, 480 eV, dipole correction) relaxed up to 6 Å on each side of the interface, and the same atoms of each slab alone, for up to three pairs of endings. The values are those of the pair with the highest work of separation less the cost of its two cuts, which is the potential's less what the bare slabs gain in DFT.", "check_against_measurements": {"summary": "The works were compared with published values for 30 pairs. The 6 pairs of solid elements, whose values rest on estimated surface energies, were 0.27 J/m² off (root mean square), but the 24 of a metal on a carbide, nitride or boride, mostly measured as liquid drops and then raised by 28% (the median by which the solid metals' calculated surface energies exceed their liquids' measured surface tensions), were 1.3 J/m² too high on average, and their differences hardly beat predicting none (1.15 against 1.26 J/m²). The work functions of 41 faces, nearly all of elements, were 0.31 eV off, and 0.11 eV too low on average. Works between other compounds, and the distance, are unchecked. About a fifth of the library was added after this comparison: most of its magnets, ordered alloys and semimetals, every crystal of over 24 atoms, and those with Pr, Nd or a noble gas.", "properties": {"work of separation": {"bar": "missed, with an error in a change of 1.18 J/m², against a bar of 0.45 and 1.44 for predicting no change", "least_change_taken_as_resolved": "1.45 J/m²"}, "contact potential": {"bar": "missed, with an error in a change of 0.41 eV, against a bar of 0.30 and 0.82 for predicting no change", "least_change_taken_as_resolved": "0.45 eV"}}}, "warnings": ["Nothing tests how far the two crystals would react in time, or whether this interface could be grown. Other faces, endings or oxygen contents can give very different values."], "substrate": {"formula": "PdCoO2", "space_group": "R-3m", "lattice_lengths_A": [2.817, 2.817, 17.74], "face": "(01-12)", "cells_in_the_ending": 1, "outer_planes_before_relaxing": "O, PdCo at 0.5 Å, O at 1.1 Å, O at 2.4 Å", "on_the_relaxed_bare_face": "each element's outermost atom lies at a depth of 0.0 Å for O, 0.5 Å for Co and 0.6 Å for Pd", "bare_work_function_eV": 5.02}, "film": {"formula": "Pt3Te4", "space_group": "R-3m", "lattice_lengths_A": [3.997, 3.997, 36.232], "face": "(0001)", "cells_in_the_ending": 1, "outer_planes_before_relaxing": "Te, Pt at 1.2 Å, Pt at 2.7 Å", "on_the_relaxed_bare_face": "each element's outermost atom lies at a depth of 0.0 Å for Te and 1.3 Å for Pt", "note": "The lattice lengths are the unstrained crystal's, and the bare levels the strained film's.", "bare_work_function_eV": 4.71}, "fit": "8 cells of Pt₃Te₄(0001) on 6 of PdCoO₂(01-12), with [10-10] along [20-2-1], in 103.7 Å² and 176 atoms; the film is strained by −2.0% and −4.4% in the plane and +5.2% along its normal", "values": {"work_of_separation_J_per_m2": 0.85, "shortest_distance_across_A": 2.51, "contact_potential_eV": -0.31}, "standard_errors": {}, "definitions": {"work_of_separation_J_per_m2": "The energy to part the interface into two relaxed slabs, with the film still strained.", "shortest_distance_across_A": "The shortest distance between an atom of the substrate and one of the film.", "contact_potential_eV": "The film's work function less the substrate's, on the bare faces that join."}, "search": ["the learned potential PET-MAD, with D3's dispersion, relaxed 32 placings of 2 pairs of endings, and has a work of separation of 0.85 J/m² for this one", "PdCoO₂ ends, before relaxing and in one cell of its face, in O, PdCo at 0.5 Å, O at 1.1 Å, O at 2.4 Å", "Pt₃Te₄ ends, before relaxing and in one cell of its face, in Te, Pt at 1.2 Å, Pt at 2.7 Å"], "other_endings": ["in the same DFT with Pt₃Te₄ ending in Te, Pt at 1.4 Å, Te at 2.8 Å, which ranks 0.17 J/m² behind: contact potential −0.40 eV and work of separation 0.68 J/m², with a bare work function of 4.62 eV for Pt₃Te₄ and Te–O nearest across (its joined cell's furthest atom, of Te, moved 0.25 Å)"], "bonding": "shortest distance across 2.51 Å (Te–O, the film's atom first); contacts within 1.17 times their covalent radii and 0.7 Å of both atoms' shortest: Te–Co 3.9 per nm² at 2.67–3.02 Å, Te–Pd 4.8 per nm² at 2.72–3.14 Å", "structure": {"cell_A": [[2.817, 6.133, 0.0], [-14.085, 6.133, 0.0], [0.0, 0.0, 35.84]], "symbols": "O Co Pd O O Co Pd O O Co Pd O O Co Pd O O Co Pd O O Co Pd O O Co Pd O O Co Pd O O Co Pd O O Co Pd O O Co Pd O O Co Pd O O Co Pd O O Co Pd O O Co Pd O O Co Pd O O Co Pd O O Co Pd O O Co Pd O O Co Pd O O Co Pd O O Co Pd O O Co Pd O O Co Pd O O Co Pd O O Co Pd O O Co Pd O O Co Pd O O Co Pd O O Co Pd O Te Pt Te Te Pt Pt Te Te Pt Te Te Pt Pt Te Te Pt Te Te Pt Pt Te Te Pt Te Te Pt Pt Te Te Pt Te Te Pt Pt Te Te Pt Te Te Pt Pt Te Te Pt Te Te Pt Pt Te Te Pt Te Te Pt Pt Te", "substrate_atoms": 120, "positions_from_the_learned_potential_A": [[-9.86, 8.5, 6.71], [-11.27, 9.54, 7.25], [-9.86, 6.62, 7.28], [-9.86, 10.77, 7.69], [-11.27, 9.18, 9.05], [-9.86, 10.32, 9.56], [-11.27, 7.25, 9.59], [-11.27, 11.46, 10.09], [-9.86, 9.83, 11.39], [-11.27, 10.97, 11.92], [-9.86, 7.91, 11.92], [-12.67, 5.98, 12.45], [-11.26, 10.49, 13.74], [-9.85, 11.63, 14.28], [-11.26, 8.57, 14.27], [-11.27, 6.64, 14.81], [-9.88, 11.15, 16.12], [-11.31, 6.2, 16.66], [-9.86, 9.18, 16.61], [-9.89, 7.26, 17.14], [-7.04, 8.5, 6.71], [-8.45, 9.54, 7.25], [-7.04, 6.62, 7.28], [-9.86, 4.63, 7.69], [-8.45, 9.18, 9.05], [-7.04, 10.32, 9.56], [-8.45, 7.25, 9.59], [-11.27, 5.32, 10.09], [-7.04, 9.83, 11.39], [-8.45, 10.97, 11.92], [-7.04, 7.91, 11.92], [-9.86, 5.98, 12.45], [-8.45, 10.5, 13.74], [-9.86, 5.5, 14.28], [-8.44, 8.57, 14.27], [-8.45, 6.65, 14.81], [-9.89, 5.04, 16.12], [-8.47, 6.19, 16.63], [-7.05, 9.24, 16.61], [-7.08, 7.34, 17.13], [-4.23, 8.5, 6.71], [-5.63, 9.54, 7.25], [-4.22, 6.62, 7.28], [-7.04, 4.63, 7.69], [-5.63, 9.18, 9.05], [-7.04, 4.19, 9.56], [-5.63, 7.25, 9.59], [-8.45, 5.32, 10.09], [-7.04, 3.7, 11.39], [-8.45, 4.84, 11.92], [-4.23, 7.91, 11.92], [-7.04, 5.98, 12.45], [-8.45, 4.37, 13.75], [-7.04, 5.51, 14.29], [-5.63, 8.57, 14.27], [-5.63, 6.64, 14.8], [-7.03, 5.06, 16.15], [-5.63, 6.26, 16.66], [-7.02, 3.11, 16.63], [-4.19, 7.33, 17.14], [-4.23, 2.37, 6.71], [-5.63, 3.41, 7.25], [-1.41, 6.62, 7.28], [-4.22, 4.63, 7.69], [-5.63, 3.05, 9.05], [-4.23, 4.19, 9.56], [-2.82, 7.25, 9.59], [-5.63, 5.32, 10.09], [-4.22, 3.7, 11.39], [-5.63, 4.84, 11.92], [-1.41, 7.91, 11.92], [-4.23, 5.98, 12.46], [-5.64, 4.37, 13.75], [-4.23, 5.51, 14.3], [-2.82, 8.58, 14.27], [-2.82, 6.65, 14.8], [-4.23, 5.06, 16.17], [-2.79, 6.21, 16.65], [-4.2, 3.09, 16.61], [-1.34, 7.3, 17.08], [-12.68, 8.5, 6.71], [0.0, 3.41, 7.25], [-12.67, 6.62, 7.28], [1.41, 4.63, 7.69], [0.0, 3.05, 9.05], [1.41, 4.19, 9.56], [0.0, 1.12, 9.59], [0.0, 5.32, 10.09], [1.41, 3.7, 11.39], [-0.0, 4.84, 11.92], [-12.68, 7.91, 11.92], [1.41, 5.98, 12.43], [-0.0, 4.36, 13.74], [1.41, 5.5, 14.25], [0.01, 2.44, 14.24], [0.0, 0.51, 14.76], [1.41, 5.04, 16.08], [-0.0, 0.08, 16.56], [1.4, 3.1, 16.57], [-12.74, 7.33, 17.11], [-1.41, 2.37, 6.71], [-2.82, 3.41, 7.25], [1.41, 6.62, 7.28], [-1.41, 4.63, 7.69], [-2.82, 3.05, 9.05], [-1.41, 4.19, 9.56], [0.0, 7.25, 9.59], [-2.82, 5.32, 10.09], [-1.41, 3.7, 11.39], [-2.82, 4.84, 11.92], [-1.41, 1.77, 11.92], [-1.41, 5.98, 12.44], [-2.82, 4.37, 13.75], [-1.42, 5.51, 14.26], [-2.83, 2.45, 14.25], [-0.0, 6.65, 14.73], [-1.4, 5.04, 16.09], [0.0, 6.23, 16.53], [-1.41, 3.1, 16.55], [-1.4, 1.17, 17.04], [-1.69, 1.34, 29.13], [0.53, 1.61, 27.65], [2.4, 5.72, 26.19], [-1.69, 1.42, 23.43], [0.49, 1.73, 22.03], [-0.8, 3.57, 20.53], [-1.82, 1.52, 19.42], [-12.26, 5.94, 29.13], [-10.04, 6.21, 27.65], [-8.17, 10.32, 26.19], [-12.32, 6.06, 23.39], [-10.07, 6.33, 22.11], [-11.34, 8.13, 20.55], [-12.14, 6.04, 19.27], [1.48, 3.64, 29.13], [-10.39, 10.04, 27.65], [-11.34, 8.02, 26.19], [1.48, 3.75, 23.32], [-10.37, 10.15, 22.04], [2.43, 5.82, 20.48], [1.42, 3.77, 19.2], [-8.74, 4.4, 29.13], [-6.51, 4.68, 27.65], [-4.65, 8.78, 26.19], [-8.82, 4.43, 23.37], [-6.62, 4.67, 22.02], [-7.92, 6.5, 20.54], [-8.81, 4.47, 19.02], [-9.09, 8.24, 29.13], [-6.87, 8.51, 27.65], [-7.82, 6.48, 26.19], [-9.12, 8.33, 23.43], [-6.91, 8.5, 22.08], [-8.09, 10.4, 20.62], [-9.13, 8.47, 19.28], [-5.21, 2.87, 29.13], [-2.99, 3.14, 27.65], [-1.13, 7.25, 26.19], [-5.26, 2.92, 23.35], [-3.01, 3.19, 22.08], [-4.36, 4.96, 20.6], [-5.32, 3.04, 19.16], [-5.57, 6.7, 29.13], [-3.35, 6.98, 27.65], [-4.29, 4.95, 26.19], [-5.65, 6.67, 23.4], [-3.46, 7.03, 22.07], [-4.74, 8.8, 20.48], [-5.7, 6.68, 19.29], [-2.04, 5.17, 29.13], [0.18, 5.44, 27.65], [-0.77, 3.42, 26.19], [-2.04, 5.25, 23.33], [0.18, 5.58, 22.02], [-1.27, 7.35, 20.57], [-2.23, 5.35, 19.22]], "relaxed_positions_A": [[-9.86, 8.5, 6.71], [-11.27, 9.54, 7.25], [-9.86, 6.62, 7.28], [-9.86, 10.77, 7.69], [-11.27, 9.18, 9.05], [-9.86, 10.32, 9.56], [-11.27, 7.25, 9.59], [-11.27, 11.46, 10.09], [-9.86, 9.83, 11.39], [-11.27, 10.97, 11.92], [-9.86, 7.91, 11.92], [-12.68, 5.98, 12.44], [-11.27, 10.48, 13.74], [-9.86, 11.62, 14.27], [-11.27, 8.56, 14.26], [-11.27, 6.64, 14.8], [-9.88, 11.14, 16.11], [-11.33, 6.19, 16.66], [-9.88, 9.17, 16.59], [-9.89, 7.25, 17.13], [-7.04, 8.5, 6.71], [-8.45, 9.54, 7.25], [-7.04, 6.62, 7.28], [-9.86, 4.63, 7.69], [-8.45, 9.18, 9.05], [-7.04, 10.32, 9.56], [-8.45, 7.25, 9.59], [-11.27, 5.32, 10.09], [-7.04, 9.83, 11.39], [-8.45, 10.97, 11.92], [-7.04, 7.91, 11.92], [-9.86, 5.98, 12.45], [-8.45, 10.48, 13.74], [-9.87, 5.5, 14.28], [-8.46, 8.56, 14.26], [-8.46, 6.64, 14.8], [-9.9, 5.03, 16.11], [-8.48, 6.19, 16.61], [-7.06, 9.21, 16.56], [-7.1, 7.33, 17.1], [-4.23, 8.5, 6.71], [-5.63, 9.54, 7.25], [-4.22, 6.62, 7.28], [-7.04, 4.63, 7.69], [-5.63, 9.18, 9.05], [-7.04, 4.19, 9.56], [-5.63, 7.25, 9.59], [-8.45, 5.32, 10.09], [-7.04, 3.7, 11.39], [-8.45, 4.84, 11.92], [-4.23, 7.91, 11.92], [-7.04, 5.98, 12.45], [-8.45, 4.36, 13.75], [-7.04, 5.5, 14.29], [-5.63, 8.56, 14.26], [-5.64, 6.64, 14.8], [-7.04, 5.05, 16.13], [-5.64, 6.25, 16.68], [-7.03, 3.09, 16.58], [-4.18, 7.33, 17.14], [-4.23, 2.37, 6.71], [-5.63, 3.41, 7.25], [-1.41, 6.62, 7.28], [-4.22, 4.63, 7.69], [-5.63, 3.05, 9.05], [-4.23, 4.19, 9.56], [-2.82, 7.25, 9.59], [-5.63, 5.32, 10.09], [-4.22, 3.7, 11.39], [-5.63, 4.84, 11.92], [-1.41, 7.91, 11.92], [-4.23, 5.98, 12.45], [-5.64, 4.36, 13.75], [-4.23, 5.5, 14.3], [-2.83, 8.57, 14.26], [-2.83, 6.65, 14.8], [-4.23, 5.05, 16.16], [-2.79, 6.19, 16.65], [-4.21, 3.06, 16.6], [-1.35, 7.29, 17.07], [-12.68, 8.5, 6.71], [0.0, 3.41, 7.25], [-12.67, 6.62, 7.28], [1.41, 4.63, 7.69], [0.0, 3.05, 9.05], [1.41, 4.19, 9.56], [0.0, 1.12, 9.59], [0.0, 5.32, 10.09], [1.41, 3.7, 11.39], [0.0, 4.84, 11.92], [-12.68, 7.91, 11.92], [1.41, 5.98, 12.43], [-0.01, 4.35, 13.73], [1.41, 5.49, 14.24], [0.01, 2.43, 14.24], [-0.0, 0.5, 14.75], [1.4, 5.03, 16.06], [-0.02, 0.08, 16.54], [1.38, 3.08, 16.55], [-12.76, 7.32, 17.08], [-1.41, 2.37, 6.71], [-2.82, 3.41, 7.25], [1.41, 6.62, 7.28], [-1.41, 4.63, 7.69], [-2.82, 3.05, 9.05], [-1.41, 4.19, 9.56], [0.0, 7.25, 9.59], [-2.82, 5.32, 10.09], [-1.41, 3.7, 11.39], [-2.82, 4.84, 11.92], [-1.41, 1.77, 11.92], [-1.41, 5.98, 12.43], [-2.83, 4.36, 13.75], [-1.42, 5.5, 14.26], [-2.84, 2.44, 14.25], [-0.0, 6.64, 14.73], [-1.41, 5.03, 16.07], [-0.01, 6.22, 16.52], [-1.42, 3.08, 16.51], [-1.42, 1.16, 17.02], [-1.66, 1.3, 29.1], [0.56, 1.58, 27.61], [2.43, 5.69, 26.15], [-1.66, 1.38, 23.45], [0.5, 1.7, 22.04], [-0.75, 3.57, 20.5], [-1.78, 1.49, 19.49], [-12.23, 5.9, 29.1], [-10.01, 6.18, 27.61], [-8.14, 10.29, 26.15], [-12.31, 6.03, 23.38], [-10.05, 6.31, 22.14], [-11.33, 8.07, 20.54], [-12.1, 5.98, 19.24], [1.51, 3.6, 29.1], [-10.36, 10.01, 27.61], [-11.31, 7.99, 26.15], [1.51, 3.71, 23.31], [-10.34, 10.11, 22.05], [2.47, 5.77, 20.45], [1.47, 3.73, 19.19], [-8.71, 4.37, 29.1], [-6.49, 4.64, 27.61], [-4.62, 8.75, 26.15], [-8.79, 4.41, 23.36], [-6.57, 4.67, 22.06], [-7.89, 6.49, 20.54], [-8.75, 4.46, 19.06], [-9.06, 8.2, 29.1], [-6.84, 8.48, 27.61], [-7.79, 6.45, 26.15], [-9.09, 8.3, 23.42], [-6.87, 8.48, 22.12], [-8.05, 10.37, 20.63], [-9.1, 8.45, 19.31], [-5.18, 2.84, 29.1], [-2.96, 3.11, 27.61], [-1.1, 7.22, 26.15], [-5.21, 2.9, 23.35], [-2.96, 3.15, 22.08], [-4.32, 4.94, 20.62], [-5.28, 3.01, 19.19], [-5.54, 6.67, 29.1], [-3.32, 6.94, 27.61], [-4.27, 4.92, 26.15], [-5.59, 6.66, 23.42], [-3.41, 7.01, 22.1], [-4.7, 8.78, 20.5], [-5.67, 6.65, 19.32], [-2.02, 5.14, 29.1], [0.2, 5.41, 27.61], [-0.74, 3.39, 26.15], [-2.0, 5.21, 23.32], [0.23, 5.56, 22.04], [-1.24, 7.29, 20.55], [-2.22, 5.32, 19.19]], "largest_force_eV_per_A": 0.02}, "run_times": ["structure search with the learned potential PET-MAD and D3 (176 atoms): 314 s on 16 vCPUs (AMD EPYC).", "r²SCAN+rVV10 relaxation of a slab in our DFT code, 5 runs (56 to 176 atoms): 109 to 1,077 s each on 16 vCPUs (Intel Xeon).", "r²SCAN+rVV10 single point of a slab in our DFT code, 5 runs (56 to 176 atoms): 79 to 579 s each on 16 vCPUs (Intel Xeon)."]}